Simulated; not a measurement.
{"formula": "Pb5ZrTi4O15", "space_group": "Cmm2", "property": "point defect", "of": {"defect": "Nb on Zr's site"}, "method": {"name": "DD-RSH-CAM supercell at one k-point, with the atoms held where r²SCAN left them after a search in PBEsol, and corrected for its size", "program": "VASP 6.6.1, with our DFT code for the band gap and the permittivities, and pydefect 0.10.1 for the correction", "known_error": "Seventeen donors' levels were 0.19 eV from measured ones on average, but the six deeper than 0.1 eV were 0.4 off and the worst 1.7."}, "notes": ["Charges from +1 to −1 were calculated, in a supercell of 100 atoms whose images lie 10.4 Å apart. There, at one mean-value k-point, away from Γ, VASP relaxed ten defect structures with PBEsol, and then, with r²SCAN, the best at each charge that the defect held. A relaxation stops, often at its first step in the second functional, once it is predicted to gain under 4 meV more in the first or 8 meV in the second, and that gain is counted. One that runs out of steps may have up to 50 meV left. The size correction (after Kumagai and Oba) uses a static permittivity of 19 to 84 by axis.", "Only the nearest neighbours are listed, so longer bonds may be left out.", "The remaining notes are on the crystal's structure and ground state.", "The gap in r²SCAN is typically 20 to 30% too narrow, by our tests."], "caution": "Some of these results are doubtful; see the notes after them.", "structure": {"cell": {"a": 5.526, "b": 27.645, "c": 4.381}, "sites": [["Pb", "2a", 0, 0, 0], ["Pb", "4e", 0, 0.2004, -0.0056], ["Pb", "4e", 0, 0.3974, 0.9962], ["Zr", "2b", 0, 0.5, 0.4433], ["Ti", "4e", 0, 0.1025, 0.4478], ["Ti", "4e", 0, 0.2991, 0.4461], ["O", "2b", 0, 0.5, 0.8924], ["O", "4c", 0.25, 0.25, 0.3507], ["O", "4e", 0, 0.103, 0.8459], ["O", "4e", 0, 0.2997, 0.8443], ["O", "8f", 0.2403, 0.0529, 0.3517], ["O", "8f", 0.2484, 0.3485, 0.3477]], "relaxed_in": "r²SCAN", "starting_structure": "a calculated one from the Materials Project"}, "values": {"host_band_gap_eV": 3.92, "stable_charges": [1, 0], "further_charges_may_be_stable": true, "transition_levels": [{"charges": "+1/0", "above_valence_band_eV": 3.24, "below_conduction_band_eV": 0.68}]}, "ground_state": {"method": "r²SCAN", "program": "our DFT code", "energy_above_hull_meV_per_atom": 10, "magnetic_order": "none"}, "notes_on_the_results": {"notes": ["VASP then ran DD-RSH-CAM on three of the defect's structures and on the perfect cell, with the atoms held. Those are the states that were stable in r²SCAN or might become so, with any other spin that lay lowest in PBEsol but that neither of the two could hold, and the hybrid hasn't tested any other charge. The valence-band top is the perfect cell's highest level, moved by r²SCAN's step from its k-point to the true top, and the gap of 3.9 eV is DD-RSH-CAM's by our DFT code. These values leave out spin–orbit coupling, which narrows the ground state's gap by 0.03 eV. DD-RSH-CAM's share of exact exchange falls from 100% at short range to 17% at long range, which is the inverse of the crystal's electronic permittivity, and is half way between at 0.3 Å. Where a band edge is made of d levels whose shell isn't full, DD-RSH-CAM's gap can be far too wide: by 1 to 3 eV in the monoxides from MnO to NiO (Liu et al., 2020, J. Phys.: Condens. Matter 32, 015502). In our tests it is 0.7 eV too wide in TiO₂, whose shell is empty, and in LiCoO₂, whose cobalt has no moment, it is 6.5 eV where HSE06 gives 4.2.", "As the Fermi level rises through the gap, the defect's charge goes from +1 to 0. (+1/0) lies 3.24 eV above the valence-band top and 0.68 eV below the conduction-band bottom. No negative state was found to be stable in the gap (but no starting structure put a second electron into the first one's distortion).", "Counting from the valence-band top, the study from r²SCAN's energies, in HSE06's gap of 3.2 eV, has (+1/0) at 3.03 eV. That puts (+1/0) 0.18 eV below HSE06's conduction-band bottom. That study's energy at a charge of 0 isn't plain r²SCAN's, whose self-interaction tends to spread a carrier. The trapped electron's energy is taken from its orbital, as calculated in the same structure without that carrier. Not all of that study's levels are settled.", "At a charge of +1, it has 5 O at 1.86 to 2.01 Å, where Zr had 5 O at 1.97 to 2.09 Å. At a charge of 0, with one unpaired electron and 74% of the atoms' spin on one Nb, it has 5 O at 1.87 to 2.04 Å, where Zr had 5 O at 1.97 to 2.09 Å.", "At a charge of 0, DD-RSH-CAM leaves a force of 1.1 eV/Å, net of any in the perfect cell, on an atom, so that state might gain up to some tenths of an eV by relaxing.", "Where Nb has a partly filled d or f shell, its levels are less sure, since its structures and spins come from semilocal functionals, and a hybrid too can misplace such a shell. At a charge of −1 the extra electrons spread widely from each of the search's usual starting structures that settled in PBEsol, whose conduction band lies too low. So four distorted starting structures were relaxed again at a k-point where that band lies 0.21 eV higher. None gave a settled structure with those electrons localised in the gap. A DX centre isn't ruled out."]}, "run_times": {"this_property": ["Our DFT code, r²SCAN DFPT permittivity and Born charges with their ground state (25 atoms, 30 k-points, further k-points of its own for the field's response): 47 s on 16 vCPUs (AMD EPYC).", "Our DFT code, RPA@r²SCAN dielectric matrix at one q-point with its ground state (25 atoms, 6 k-points, 1,396 empty bands, 150 eV screening cutoff): 2.6 min on 16 vCPUs (AMD EPYC).", "Our DFT code, DD-RSH-CAM single point (25 atoms, 30 k-points): 2.3 min on 16 vCPUs (AMD EPYC).", "Our DFT code, DD-RSH-CAM's screened stand-in single point with band energies (25 atoms, 30 k-points, bands at 4 k-points): 4.0 min on 16 vCPUs (AMD EPYC).", "Our DFT code, r²SCAN single point (25 atoms, 30 k-points): 22 s on 4 vCPUs (AMD EPYC).", "Our DFT code, HSE06 single point with band energies (25 atoms, 30 k-points, bands at 4 k-points): 4.1 min on 16 vCPUs (AMD EPYC).", "Our DFT code, r²SCAN single point with band energies (25 atoms, 72 k-points, bands at 4 k-points): 44 s on 4 vCPUs (AMD EPYC).", "Our DFT code, r²SCAN DFPT Γ-point phonons, permittivity and Born charges with their ground state (25 atoms, 30 k-points, further k-points of its own for the field's response): 2.4 min on 16 vCPUs (AMD EPYC).", "Our DFT code, r²SCAN DFPT Γ-point phonons with their ground state (25 atoms, 100 k-points): 3.1 min on 16 vCPUs (AMD EPYC).", "pydefect, finite-size charge corrections, 17 runs: 2 to 7 s each on 4 vCPUs, summing to 56 s.", "Its runs, timed or not, include those on the perfect crystal, and the semilocal search for the defect's structures."]}}